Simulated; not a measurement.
{"material": "Two layers of MoSiGeN₄ (N–Si–N–Mo–N–Ge–N from the bottom), antiparallel", "series": ["One layer on MoSiGeN₄ (N–Si–N–Mo–N–Ge–N from the bottom), antiparallel, on a common lattice: the upper layer changes", "MoSiGeN₄ (N–Si–N–Mo–N–Ge–N from the bottom) on one layer, antiparallel, on a common lattice: the lower layer changes"], "method": "Plane-wave PAW DFT in VASP, with static nuclei and a dipole correction, for a free-standing stack. It's relaxed in r²SCAN+rVV10 at 550 eV and 15×15 k-points, and again in each of rev-vdW-DF2, optB86b-vdW and LDA, on that method's own lattice. The lattice is the lone layer's. HSE06-D3(BJ) gives single points on the r²SCAN+rVV10 structures, at 450 eV and 6×6 k-points. Levels are generalised Kohn–Sham ones, on the mesh and the lines of symmetry, or for HSE06 on its mesh and at the main method's edges and valleys. Spin–orbit coupling is left out unless it's named, and starts with spin were tried in r²SCAN+rVV10. Each layer's type of structure is assumed, and it may never have been made in that form. The whole upper layer is shifted along the cell's long diagonal, and at each shift only its mean place in the plane is held. Each stacking keeps its symmetry, which in the hollows is threefold. Barriers and stresses are read from a Fourier series through those energies and slopes. Real bilayers switch by moving their walls, so the barrier gives no coercive field. The FFT grids are set by hand, so that compared runs share them, and VASP warns wherever one is under its accurate size.", "definitions": "In the eclipsed stacking the facing anions lie over each other, and the hollow ones are a third and two thirds of the cell's long diagonal from it. A stacking's letters are its planes' sites from the bottom, with capitals for the anions and a space between layers. Two layers are parallel if the sites run the same way from the first plane of each to its second. The binding energy is against the layers alone on the same lattice, per area of one interface, and a spacing is between the facing planes of atoms. The potential's step is the electrostatic potential in the vacuum above less that below, and so is positive where the dipole points up. An electron's vacuum level is that much higher below than above. The polarisation is the dipole per area, which is ε₀ times the step. The moved electrons are those that cross the middle of a gap as the layers are put together.", "known_errors": ["Against measurements, r²SCAN+rVV10's mean absolute error, as a share of their mean, is 16% for the steps of BN's and four dichalcogenides' parallel stacks of 2 to 6 layers (chiefly Wang et al., arXiv:2108.07659, and Cao et al., arXiv:2407.20303; 14 values, mostly too low; 18% in changes between like cases, with 13 of 16 the right way; mark met); 2.8% for a BN bilayer's steps up to 1.7 GPa (arXiv:2609.30491; 5 values, mostly too high; 13% in changes between like cases, with 10 of 10 the right way; mark met); 6% for the splittings at K between the layers of WSe₂ (2 values; 36% in changes between like cases, with 1 of 1 the right way; mark met); 7% for bilayers' shear modes (10 values, mostly too low; 29% in changes between like cases, with 4 of 4 the right way; mark met); 6% for their breathing modes (7 values, mostly too low; 48% in changes between like cases, with 5 of 5 the right way; mark met); 51% for a shear wall's width in WS₂ (Weston et al., arXiv:1911.12664, who don't define it; 1 value, too high; mark missed); 0.3% for hexagonal layers' lattice constants, against their bulk crystals' (11 values, mostly too high; 2.2% in changes between like cases, with 53 of 53 the right way; mark met); 1.6% for the distances between layers' middles, against their bulk crystals' (13 values, mostly too high; 3.4% in changes between like cases, with 67 of 67 the right way; mark met). The marks are our own, and were set beforehand.", "Barriers and binding energies weren't checked against measurements. In an early sample of these bilayers, the bridge's energy differs from the RPA's by 6% (40 cases, and 30% at worst) in r²SCAN+rVV10, and by 77% (40 cases, mostly above, and 124% at worst) in HSE06-D3(BJ). Neither the RPA nor HSE06-D3(BJ) has its own spacings, on which that energy depends steeply.", "The LDA has no long-range dispersion. Its binding energies in an early sample of bilayers differ from r²SCAN+rVV10's by 34% (144 cases, mostly below, and 50% at worst).", "In an early sample, Quantum ESPRESSO differs from VASP by 7% (47 cases, mostly below, and at worst −9.9 against +1.9 mV) in the step, and 11% (56 cases, mostly below, and 18% at worst) in the bridge's energy. Each such percentage is the sum of the differences' sizes over the sum of the values'. A later case can differ by more than the sample's worst.", "A Janus layer's own step differs between the codes through Quantum ESPRESSO's potentials, which were made for PBE. In one MoSSe layer its step is 11% under VASP's with PseudoDojo's and 5% over with SG15's, while harder potentials move VASP's by under 2%.", "Band edges and gaps weren't checked against measurements. These methods' gaps, HSE06's included, are usually under a free layer's quasiparticle gap."], "layers_from_the_bottom": [{"layer": "MoSiGeN₄ (N–Si–N–Mo–N–Ge–N from the bottom)", "structure": "of MoSi₂N₄'s type", "r²SCAN+rVV10": {"own_lattice_constant_A": 2.942, "strain_percent": 0.0, "size_of_its_own_step_V": 0.527}}], "symmetry": "The two hollow stackings aren't related by symmetry, so they can differ in energy, and their dipoles needn't be opposite.", "lattice_constant_A": {"r²SCAN+rVV10": 2.942, "rev-vdW-DF2": 2.955, "optB86b-vdW": 2.953, "LDA": 2.927}, "binding_energy_in_the_lower_hollow_meV_per_A2": {"r²SCAN+rVV10": 29.58, "LDA": 12.63}, "stackings": {"first hollow": {"sites": "AbBcBbA BaAcAaB", "spacing_A": {"r²SCAN+rVV10": 2.839, "rev-vdW-DF2": 2.841, "optB86b-vdW": 2.83, "LDA": 2.777}, "potential's_step_mV": {"r²SCAN+rVV10": -1122.2, "rev-vdW-DF2": -1130.6, "optB86b-vdW": -1125.9, "LDA": -1132.6, "HSE06-D3(BJ)": -1134.4}, "upward_force_left_on_the_upper_layer_eV_per_A_per_cell": {"HSE06-D3(BJ)": -0.079}, "electrons_moved_up_1e12_per_cm2": {"r²SCAN+rVV10": [1.6]}, "shear_mode_of_rigid_layers_per_cm": {"r²SCAN+rVV10": 23.4, "rev-vdW-DF2": 22.3, "optB86b-vdW": 22.5, "LDA": 24.1}, "breathing_mode_of_rigid_layers_per_cm": {"r²SCAN+rVV10": 32.9, "rev-vdW-DF2": 31.2, "optB86b-vdW": 31.7, "LDA": 30.4}, "gap_eV": {"r²SCAN+rVV10": 0.88, "rev-vdW-DF2": 0.752, "rev-vdW-DF2 with spin–orbit coupling": 0.748, "optB86b-vdW": 0.76, "LDA": 0.725, "HSE06": 1.278}, "valence_and_conduction_edges_against_the_vacuum_above_eV": {"r²SCAN+rVV10": [-5.808, -4.928], "rev-vdW-DF2": [-5.942, -5.191], "rev-vdW-DF2 with spin–orbit coupling": [-5.943, -5.195], "optB86b-vdW": [-5.9, -5.14], "LDA": [-5.894, -5.169], "HSE06": [-6.177, -4.898]}, "their_places": {"r²SCAN+rVV10": ["Γ, with 2% and 98% on the layers from the bottom", "K, with 100% and 0% on the layers from the bottom"], "rev-vdW-DF2 with spin–orbit coupling": ["Γ, with 2% and 98% on the layers from the bottom", "K, with 100% and 0% on the layers from the bottom"], "HSE06": ["Γ, with 1% and 99% on the layers from the bottom", "K, with 100% and 0% on the layers from the bottom"]}}, "second hollow": {"sites": "AbBcBbA CbBaBbC", "energy_over_the_first_hollow_meV_per_cell": {"r²SCAN+rVV10": 43.55, "rev-vdW-DF2": 38.93, "optB86b-vdW": 39.26, "LDA": 43.72, "HSE06-D3(BJ)": 58.8}, "spacing_A": {"r²SCAN+rVV10": 3.035, "rev-vdW-DF2": 3.062, "optB86b-vdW": 3.045, "LDA": 3.103}, "potential's_step_mV": {"r²SCAN+rVV10": -1035.9, "rev-vdW-DF2": -1036.9, "optB86b-vdW": -1030.5, "LDA": -1020.8, "HSE06-D3(BJ)": -1047.7}, "upward_force_left_on_the_upper_layer_eV_per_A_per_cell": {"HSE06-D3(BJ)": -0.046}, "electrons_moved_up_1e12_per_cm2": {"r²SCAN+rVV10": [-0.55]}, "shear_mode_of_rigid_layers_per_cm": {"r²SCAN+rVV10": 10.2, "rev-vdW-DF2": 9.1, "optB86b-vdW": 9.6, "LDA": 7.1}, "breathing_mode_of_rigid_layers_per_cm": {"r²SCAN+rVV10": 29.3, "rev-vdW-DF2": 27.2, "optB86b-vdW": 27.9, "LDA": 21.9}, "gap_eV": {"r²SCAN+rVV10": 0.972, "rev-vdW-DF2": 0.851, "rev-vdW-DF2 with spin–orbit coupling": 0.848, "optB86b-vdW": 0.861, "LDA": 0.847, "HSE06": 1.37}, "valence_and_conduction_edges_against_the_vacuum_above_eV": {"r²SCAN+rVV10": [-5.813, -4.842], "rev-vdW-DF2": [-5.948, -5.097], "rev-vdW-DF2 with spin–orbit coupling": [-5.949, -5.101], "optB86b-vdW": [-5.906, -5.045], "LDA": [-5.904, -5.057], "HSE06": [-6.181, -4.811]}, "their_places": {"r²SCAN+rVV10": ["Γ, with 2% and 98% on the layers from the bottom", "K, with 100% and 0% on the layers from the bottom"], "rev-vdW-DF2 with spin–orbit coupling": ["0.03 of the way from Γ to K, with 2% and 98% on the layers from the bottom", "K, with 100% and 0% on the layers from the bottom"], "HSE06": ["Γ, with 1% and 99% on the layers from the bottom", "K, with 100% and 0% on the layers from the bottom"]}}, "bridge": {"sites": "midway between the hollows", "energy_over_the_first_hollow_meV_per_cell": {"r²SCAN+rVV10": 37.22, "LDA": 35.82, "HSE06-D3(BJ)": 50.04}, "spacing_A": {"r²SCAN+rVV10": 3.023, "LDA": 3.037}, "potential's_step_mV": {"r²SCAN+rVV10": -1061.7, "LDA": -1048.7, "HSE06-D3(BJ)": -1073.6}, "upward_force_left_on_the_upper_layer_eV_per_A_per_cell": {"HSE06-D3(BJ)": -0.057}}, "eclipsed": {"sites": "AbBcBbA AcCbCcA", "energy_over_the_first_hollow_meV_per_cell": {"r²SCAN+rVV10": 90.83, "rev-vdW-DF2": 77.14, "optB86b-vdW": 80.06, "LDA": 68.61, "HSE06-D3(BJ)": 121.92}, "spacing_A": {"r²SCAN+rVV10": 3.461, "rev-vdW-DF2": 3.443, "optB86b-vdW": 3.419, "LDA": 3.563}, "potential's_step_mV": {"r²SCAN+rVV10": -1045.5, "rev-vdW-DF2": -1044.6, "optB86b-vdW": -1039.6, "LDA": -1030.6, "HSE06-D3(BJ)": -1056.4}, "upward_force_left_on_the_upper_layer_eV_per_A_per_cell": {"HSE06-D3(BJ)": -0.06}}}, "sliding_between_the_hollows": {"change_in_the_step_from_the_first_to_the_second_mV": {"r²SCAN+rVV10": 86.3, "rev-vdW-DF2": 93.6, "optB86b-vdW": 95.5, "LDA": 111.8, "HSE06-D3(BJ)": 86.7}, "half_the_change_in_polarisation_pC_per_m": {"r²SCAN+rVV10": 0.382, "rev-vdW-DF2": 0.415, "optB86b-vdW": 0.423, "LDA": 0.495, "HSE06-D3(BJ)": 0.384}, "methods_agree_on_that_change's_sign": "yes", "methods_agree_on_the_lower_hollow": "yes", "barrier_from_the_lower_hollow_meV_per_cell": {"r²SCAN+rVV10": 44.7, "LDA": 44.04}, "barrier_from_the_lower_hollow_meV_per_A2": {"r²SCAN+rVV10": 5.963, "LDA": 5.934}, "barrier_from_the_higher_hollow_meV_per_cell": {"r²SCAN+rVV10": 1.15, "LDA": 0.32}, "largest_shear_stress_out_of_the_lower_hollow_MPa": {"r²SCAN+rVV10": 1234.0, "rev-vdW-DF2": 1088.0, "optB86b-vdW": 1113.0, "LDA": 1238.0}}, "r²SCAN+rVV10_along_the_long_diagonal": {"shift_from_the_eclipsed_stacking_A": [0.0, 0.849, 1.699, 2.123, 2.548, 2.973, 3.397, 4.247], "energy_meV_per_cell": [90.83, 59.17, 0.0, 15.83, 37.22, 44.68, 43.55, 67.82], "spacing_A": [3.461, 3.151, 2.839, 2.893, 3.023, 3.042, 3.035, 3.218], "potential's_step_mV": [-1045.5, -1059.6, -1122.2, -1100.2, -1061.7, -1041.8, -1035.9, -1045.1]}, "r²SCAN+rVV10_structure_in_the_first_hollow": {"cell_A": [[2.548, -1.4711, 0.0], [2.548, 1.4711, 0.0], [0.0, 0.0, 32.0]], "fractional_positions": {"N": "0.0000 0.0000 0.2323; 0.3333 0.3333 0.3015; 0.3333 0.3333 0.3783; 0.0000 0.0000 0.4556; 0.3333 0.3333 0.5443; 0.0000 0.0000 0.6134; 0.0000 0.0000 0.6902; 0.3333 0.3333 0.7677", "Si": "0.3333 0.3333 0.2472; 0.0000 0.0000 0.5591", "Mo": "0.6667 0.6667 0.3400; 0.6667 0.6667 0.6519", "Ge": "0.3333 0.3333 0.4361; 0.0000 0.0000 0.7481"}}, "run_times": ["r²SCAN+rVV10 relaxation in VASP, 7 runs (7 to 14 atoms): 151 to 2,041 s each on 16 vCPUs (AMD EPYC).", "r²SCAN+rVV10 relaxation in VASP, 7 runs (14 atoms): 522 to 1,879 s each on 32 vCPUs (AMD EPYC).", "r²SCAN+rVV10 single point and bands in VASP, 2 runs (14 atoms): 325 to 556 s each on 32 vCPUs (AMD EPYC).", "r²SCAN+rVV10 single points in VASP, 2 runs (14 atoms): 1,650 to 2,026 s each on 16 vCPUs (Intel Xeon).", "rev-vdW-DF2 relaxation in VASP, 2 runs (7 atoms): 205 to 372 s each on 8 vCPUs (AMD EPYC).", "rev-vdW-DF2 relaxation in VASP, 8 runs (14 atoms): 505 to 1,402 s each on 16 vCPUs (AMD EPYC, Intel Xeon).", "rev-vdW-DF2 single point and bands in VASP, 2 runs (14 atoms): 152 to 236 s each on 32 vCPUs (Intel Xeon).", "rev-vdW-DF2 single point and bands with spin–orbit coupling in VASP, 2 runs (14 atoms): 1,055 to 1,058 s each on 32 vCPUs (AMD EPYC, Intel Xeon).", "rev-vdW-DF2 single points in VASP, 2 runs (14 atoms): 681 to 833 s each on 16 vCPUs (AMD EPYC).", "optB86b-vdW relaxation in VASP, 2 runs (7 atoms): 205 to 383 s each on 8 vCPUs (AMD EPYC).", "optB86b-vdW relaxation in VASP, 8 runs (14 atoms): 388 to 1,410 s each on 16 vCPUs (AMD EPYC).", "optB86b-vdW single point and bands in VASP, 2 runs (14 atoms): 184 to 208 s each on 32 vCPUs (AMD EPYC).", "optB86b-vdW single points in VASP, 2 runs (14 atoms): 700 to 771 s each on 16 vCPUs (AMD EPYC).", "LDA relaxation in VASP, 2 runs (7 atoms): 58 to 186 s each on 8 vCPUs (Intel Xeon).", "LDA relaxation in VASP, 8 runs (14 atoms): 538 to 1,052 s each on 16 vCPUs (AMD EPYC, Intel Xeon).", "LDA single point and bands in VASP, 2 runs (14 atoms): 163 to 167 s each on 32 vCPUs (AMD EPYC, Intel Xeon).", "LDA single points in VASP, 2 runs (14 atoms): 552 to 693 s each on 16 vCPUs (AMD EPYC).", "HSE06-D3(BJ) single point in VASP, 4 runs (14 atoms): 1,158 to 2,646 s each on 32 vCPUs (AMD EPYC, Intel Xeon).", "r²SCAN+rVV10 single points with spin in VASP, 2 runs (14 atoms): 1,227 to 1,749 s each on 16 vCPUs (AMD EPYC).", "r²SCAN+rVV10 single points of the layers, together and alone, in VASP, 2 runs (14 atoms): 564 s each on 16 vCPUs (AMD EPYC)."]}